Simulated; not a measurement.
{"material": "amorphous Ti₄₇Si₂₇Hf₂₆ oxide", "family": "amorphous high-κ oxides", "design": {"base": "Ti", "second": "Hf", "second_percent": 26, "third": "Si", "third_percent": 27, "fourth": null, "fourth_percent": 0, "nitrogen": 0}, "nominal_atomic_percent": {"Hf": 8.67, "O": 66.67, "Si": 9.0, "Ti": 15.67}, "method": "One cell of this glass, which learned potentials quenched from the melt and DFT then relaxed. One cell's values scatter about the glass's. Springs kept the hot anions from pairing. So fast a quench leaves more disorder than a real glass has, and the composition may really crystallise or unmix. VASP then calculated the cells in r²SCAN+rVV10 at one k-point, without spin. A cell counts as relaxed if no force is over 0.15 eV/Å. A learned potential proposes how the ions follow a strain or a field, and directions in which it slides are pinned. That can leave one cell's modulus a fifth too high. The moduli are Voigt's averages, an upper bound. Neighbours are counted within 1.32 times the cation's usual distance to its three nearest anions, and their means are over the cations. The mean bond length averages each kind of bond's median. The formation energy is from the elements' crystals and molecules, whose runs had their own cutoff and k-meshes, with no correction. The electrons' responses are plain r²SCAN's. The spectrum is of independent electrons on a finer mesh, with the empty bands raised by HSE06's shift. Tauc's line is fitted where α is 30,000 to 200,000 per cm, and no gap is given where it ends well below the cells' lowest transitions. The index is at 633 nm, from ε∞ in a finite field, with that spectrum's dispersion.", "check_against_measurements": {"summary": "Against measurements on dense films and bulk glasses of oxides and oxynitrides, this method's mean error, and its root-mean-square error in a change, were: density 1% low and 5% (45 cases); Young's modulus 18% low and 21% (29 cases); index 1% high and 3% (34 cases); dielectric constant κ 3% low and 37% (76 cases); Tauc gap 13% low and 23% (31 cases, and 1 with no value). Over amorphous materials of all sorts, they were 1% high and 2% for 50 bond lengths, and 1% high and 13% for 53 coordination numbers. No formation energy or thermal conductivity was compared.", "properties": {"density": {"bar": "met", "least_change_taken_as_resolved": "12%"}, "Young's modulus": {"bar": "missed, with an error in a change of 21% (23% among films), against a bar of 11% and 64% for predicting no change", "least_change_taken_as_resolved": "26%"}, "refractive index": {"bar": "missed, with an error in a change of 4.1% among films, against a bar of 3.5% and 19% for predicting no change", "least_change_taken_as_resolved": "7%"}, "dielectric constant κ": {"bar": "missed, with an error in a change of 37% (45% among films), against a bar of 15% and 90% for predicting no change", "least_change_taken_as_resolved": "57%"}, "Tauc gap": {"bar": "missed, with an error in a change of 23%, against a bar of 9% and 39% for predicting no change", "least_change_taken_as_resolved": "26%"}, "mean bond length": {"bar": "missed, with an error in a change of 2.7% among films, against a bar of 2% and 22% for predicting no change", "least_change_taken_as_resolved": "4%"}, "mean coordination number": {"bar": "missed, with an error in a change of 13% (15% among films), against a bar of 10% and 69% for predicting no change", "least_change_taken_as_resolved": "17%"}}}, "atoms_in_the_cell": {"Hf": 9, "O": 68, "Si": 9, "Ti": 16}, "density_g_per_cm3": 5.06, "youngs_modulus_gpa": 119.92, "mean_coordination": 5.324, "mean_bond_length_angstrom": 1.917, "formation_energy_ev_per_atom": -3.279, "bulk_modulus_gpa": 95.483, "shear_modulus_gpa": 46.456, "failures": [], "structure_from_the_learned_potential": {"cubic_cell_side_angstrom": 10.69, "positions_angstrom": {"Hf": [[6.864, 7.139, 4.913], [6.459, 3.034, 1.689], [9.175, 4.016, 10.533], [4.581, 5.789, 7.621], [5.921, 10.38, 2.89], [1.898, 7.523, 8.866], [3.939, 5.699, 0.625], [6.817, 9.747, 9.551], [9.292, 5.054, 3.108]], "O": [[0.593, 3.642, 9.573], [10.129, 1.442, 8.753], [3.782, 10.495, 6.988], [2.908, 6.571, 2.111], [0.095, 0.261, 2.831], [7.247, 3.165, 10.289], [1.651, 2.676, 3.009], [5.886, 4.757, 8.694], [2.403, 7.495, 4.439], [10.191, 9.459, 4.912], [2.913, 3.973, 10.58], [0.553, 5.953, 3.492], [2.015, 4.96, 5.44], [3.699, 6.325, 9.409], [8.91, 3.717, 8.142], [3.294, 7.571, 7.337], [9.018, 6.528, 7.279], [3.866, 4.182, 3.566], [7.078, 5.191, 5.769], [1.679, 1.412, 0.801], [4.319, 2.435, 1.58], [3.007, 4.187, 8.129], [9.649, 1.935, 0.536], [4.486, 9.112, 4.961], [8.191, 4.139, 1.606], [10.393, 5.064, 1.351], [5.66, 5.009, 1.314], [8.439, 2.732, 5.873], [4.899, 2.382, 9.652], [3.174, 2.124, 5.324], [10.346, 7.702, 9.454], [10.689, 10.251, 10.412], [6.362, 9.998, 7.407], [7.275, 5.78, 3.26], [5.003, 6.438, 4.232], [7.89, 8.605, 5.946], [2.446, 8.639, 10.559], [0.552, 7.071, 6.023], [8.003, 0.719, 9.279], [2.094, 1.504, 9.043], [8.609, 0.318, 6.682], [8.665, 5.717, 9.765], [6.804, 10.614, 4.712], [1.554, 9.488, 8.353], [1.189, 5.772, 8.295], [1.64, 5.987, 10.626], [8.983, 6.868, 4.463], [4.529, 4.348, 6.152], [6.457, 8.249, 3.114], [6.881, 1.17, 2.075], [9.924, 4.421, 5.218], [5.721, 7.273, 6.741], [9.658, 2.981, 3.284], [4.946, 8.924, 9.147], [3.614, 0.148, 10.556], [6.653, 2.356, 7.779], [1.883, 10.421, 4.747], [4.027, 9.21, 2.31], [6.304, 3.268, 3.687], [10.611, 1.442, 5.15], [8.238, 7.405, 1.134], [7.948, 8.184, 9.179], [4.372, 0.796, 3.618], [5.17, 7.384, 0.769], [8.509, 10.059, 0.413], [0.179, 8.008, 1.533], [5.933, 9.901, 0.679], [1.014, 2.852, 7.061]], "Si": [[9.736, 2.757, 4.885], [1.904, 4.747, 9.386], [0.794, 2.327, 8.558], [9.392, 0.612, 10.247], [0.338, 0.042, 4.421], [8.99, 6.973, 8.847], [7.371, 10.153, 6.127], [6.149, 3.215, 9.068], [1.39, 6.319, 4.868]], "Ti": [[3.435, 2.05, 10.673], [8.625, 4.678, 6.605], [0.414, 1.798, 1.954], [9.573, 8.526, 0.373], [3.402, 2.488, 3.332], [3.523, 0.18, 5.256], [4.636, 8.894, 7.287], [5.406, 4.554, 4.502], [4.241, 9.118, 0.446], [6.681, 6.828, 1.799], [3.936, 7.883, 3.669], [2.616, 3.582, 6.391], [9.693, 7.917, 5.69], [8.375, 1.851, 7.647], [1.068, 6.441, 1.649], [1.818, 10.37, 9.839]]}}, "structure_relaxed_by_dft": {"cubic_cell_side_angstrom": 10.681, "positions_angstrom": {"Hf": [[6.833, 7.153, 4.923], [6.461, 3.022, 1.677], [9.186, 4.008, 10.537], [4.585, 5.785, 7.613], [5.929, 10.355, 2.884], [1.879, 7.514, 8.847], [3.934, 5.708, 0.626], [6.799, 9.744, 9.529], [9.272, 5.058, 3.11]], "O": [[0.607, 3.623, 9.569], [10.118, 1.44, 8.737], [3.771, 10.492, 6.983], [2.902, 6.57, 2.123], [0.1, 0.263, 2.774], [7.253, 3.159, 10.282], [1.634, 2.68, 3.068], [5.863, 4.747, 8.712], [2.365, 7.515, 4.445], [10.175, 9.43, 4.836], [2.938, 3.971, 10.563], [0.537, 5.959, 3.496], [2.019, 4.969, 5.432], [3.682, 6.319, 9.397], [8.928, 3.722, 8.123], [3.288, 7.563, 7.324], [9.007, 6.537, 7.279], [3.876, 4.178, 3.558], [7.081, 5.204, 5.791], [1.679, 1.484, 0.814], [4.328, 2.432, 1.585], [3.011, 4.198, 8.107], [9.624, 1.941, 0.536], [4.493, 9.094, 4.957], [8.168, 4.186, 1.608], [10.408, 5.033, 1.362], [5.628, 4.984, 1.352], [8.449, 2.735, 5.865], [4.91, 2.346, 9.65], [3.206, 2.119, 5.32], [10.313, 7.713, 9.466], [0.003, 10.252, 10.414], [6.358, 9.998, 7.408], [7.205, 5.745, 3.311], [4.972, 6.457, 4.23], [7.883, 8.604, 5.95], [2.447, 8.626, 10.53], [0.533, 7.066, 6.04], [7.992, 0.724, 9.273], [2.094, 1.486, 9.04], [8.623, 0.319, 6.678], [8.663, 5.7, 9.76], [6.792, 10.597, 4.71], [1.517, 9.471, 8.335], [1.165, 5.763, 8.298], [1.64, 5.974, 10.628], [8.958, 6.842, 4.467], [4.535, 4.369, 6.135], [6.495, 8.234, 3.108], [6.883, 1.161, 2.062], [9.937, 4.416, 5.195], [5.714, 7.274, 6.735], [9.637, 2.982, 3.264], [4.927, 8.917, 9.144], [3.586, 0.147, 10.578], [6.658, 2.368, 7.756], [1.89, 10.417, 4.694], [4.053, 9.2, 2.307], [6.315, 3.241, 3.695], [10.598, 1.42, 5.112], [8.283, 7.356, 1.185], [7.884, 8.149, 9.171], [4.375, 0.787, 3.61], [5.183, 7.364, 0.78], [8.493, 10.027, 0.408], [0.225, 8.019, 1.551], [5.922, 9.906, 0.67], [1.028, 2.844, 7.036]], "Si": [[9.736, 2.752, 4.868], [1.908, 4.741, 9.382], [0.8, 2.319, 8.539], [9.374, 0.609, 10.248], [0.34, 0.028, 4.368], [8.959, 6.969, 8.851], [7.372, 10.158, 6.129], [6.149, 3.199, 9.063], [1.37, 6.323, 4.875]], "Ti": [[3.436, 2.059, 0.003], [8.641, 4.699, 6.594], [0.403, 1.842, 1.96], [9.585, 8.515, 0.415], [3.4, 2.486, 3.337], [3.529, 0.172, 5.238], [4.617, 8.89, 7.27], [5.438, 4.555, 4.474], [4.238, 9.123, 0.438], [6.683, 6.795, 1.811], [3.9, 7.866, 3.66], [2.633, 3.584, 6.373], [9.673, 7.918, 5.674], [8.388, 1.862, 7.641], [1.068, 6.425, 1.658], [1.811, 10.351, 9.822]]}}, "run_times": ["melt and quench on the learned potential PET-MAD-S 1.6 (with VASP's single points, to correct its pressure), 6 runs (99 to 102 atoms): 4,249 to 7,494 s each on 4 vCPUs (AMD EPYC, Intel Xeon).", "r²SCAN+rVV10 relaxation in VASP, 6 runs (99 to 102 atoms): 353 to 736 s each on 16 vCPUs (AMD EPYC, Intel Xeon).", "r²SCAN response to a field in VASP, 4 runs (99 to 102 atoms): 2,179 to 3,079 s each on 16 vCPUs (AMD EPYC).", "r²SCAN+rVV10 force constants in VASP, 4 runs (99 to 102 atoms): 551 to 1,633 s each on 16 vCPUs (AMD EPYC, Intel Xeon).", "r²SCAN+rVV10 elastic constants in VASP, 6 runs (99 to 102 atoms): 877 to 2,487 s each on 16 vCPUs (AMD EPYC, Intel Xeon).", "HSE06 levels in VASP, 4 runs (99 to 102 atoms): 169 to 292 s each on 16 vCPUs (AMD EPYC, Intel Xeon).", "r²SCAN optical spectrum in VASP, 4 runs (99 to 102 atoms): 662 to 1,030 s each on 16 vCPUs (AMD EPYC)."]}